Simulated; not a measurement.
{"formula": "Eu2Mn(BO3)2", "space_group": "C2/m", "property": "Bader charges", "method": {"name": "r²SCAN+U (U = 1.7 eV on Mn), with Bader's analysis of the density", "program": "our DFT code", "known_error": "In our tests on over 100 crystals, our DFT code's and VASP's mean charges of an element differed by 0.01 e in the median, and by about 0.3 e at most, in perchlorates, where our DFT code's match a calculation with all the electrons."}, "notes": ["A Bader charge is not an oxidation state: in a salt it's usually smaller, and in an alloy it also counts how the atoms share the space.", "Our own script averages the atoms' charges, and gives any maximum of the density on a bond between two like atoms of a non-metal or metalloid to those atoms.", "The remaining notes are on the crystal's structure and ground state.", "r²SCAN can make the volume of a compound of divalent Eu 5% too small.", "r²SCAN puts europium's filled 4f states too high, so the real gap may be much wider than r²SCAN's.", "r²SCAN+U can choose the wrong magnetic order, or give one to a crystal that really has none."], "caution": "The crystal's structure or ground state is in some doubt; see the notes after the results.", "structure": {"cell": {"a": 9.171, "b": 5.179, "c": 6.232, "beta": 119.11}, "sites": [["Eu", "4i", 0.2069, 0, 0.6847], ["Mn", "2a", 0, 0, 0], ["B", "4i", 0.4451, 0, 0.2422], ["O", "4i", 0.2763, 0, 0.1553], ["O", "8j", 0.0333, 0.2706, 0.2844]], "relaxed_in": "r²SCAN+U (U = 1.7 eV on Mn)", "starting_structure": "a calculated one from the Alexandria database"}, "values": {"mean_charges_e": {"Eu": 1.62, "Mn": 1.55, "B": 2.39, "O": -1.59}, "mean_basin_volumes_Å3": {"Eu": 17.4, "Mn": 9.7, "B": 1.6, "O": 13.6}}, "ground_state": {"method": "r²SCAN+U", "program": "our DFT code", "energy_above_hull_meV_per_atom": 17, "magnetic_order": "ferrimagnetic"}, "notes_on_the_results": {"notes": ["The remaining notes are on the crystal's structure and ground state.", "The lowest calculated mixture of competing phases rests on the fitted energy of Mn, with which that metal's compounds are usually off by 0.1 eV for each of its atoms, and seldom by over 0.3. Alloys and other metal-rich compounds of Mn are left out in r²SCAN+U, and one of them might lower the mixture.", "Going by its formulas, the lowest mixture of competing phases holds more trivalent Eu than the crystal does. r²SCAN binds that ion too weakly, and so puts the crystal too low against that mixture."]}, "run_times": {"this_property": ["Our DFT code, r²SCAN+U single point with Bader charges (11 atoms, 288 k-points, spin-polarised): 25 s on 16 vCPUs (Intel Xeon)."]}}